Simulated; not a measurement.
{"material": "amorphous SiO₂/largely crystalline HfO₂ with an oxide layer of 50% La and 50% Zr, at 3.6×10¹⁴ cations/cm²", "family": "thinner and thicker dipole layers between amorphous silica and largely crystalline hafnia", "design": {"dopant": "La", "codopant": "Zr", "share": 50, "cations": 4}, "added_cations_1e14_per_cm2": {"La": 1.81, "Zr": 1.81}, "method": "Learned potentials made this structure. NEP89 quenched the two films, and PET-MAD relaxed them, and then, with every mass set to 25 u, melted the middle of the stack at 5000 K, held it at 3200 K for 4.5 ps, cooled it to 1400 K in 9 ps and then to 100 K, and relaxed it. r²SCAN at 500 eV (PAW, Γ point, dipole correction) then relaxed it for up to 12 steps, towards 0.12 eV/Å. Atoms tagged 0 stayed where the potentials put them, and those tagged 2 moved as one body. The undoped stacks' and crystalline oxides' values were calculated beforehand in the DFT code, with the same PAW files. A threshold shift is the vacuum step of a blank, which is the same stack with a layer of HfO₂, less this stack's. The blank's layer has as many cations as this one. What HSE06 adds to the blank is taken from a blank with eight. No cell was tested for whether bonds still join the silica to the hafnia.", "check_against_measurements": "At this dose the method failed its check. With La, Al and Y, mean shifts from the blank were 0.165 V off, where predicting no shift gives 0.166, though the three came out in the measured order. From the stack with no layer, which wasn't the check's zero, they were 0.05 V off. The measured values were interpolated or scaled from other doses, and the other elements and quantities are unchecked at this one. Measured with La alone, in other stacks: −55 mV for each 10¹⁴/cm² (Suarez-Segovia et al., IEEE Electron Device Letters), and −0.35 V from a cap of unknown dose (Sato et al., VLSI Symposium 2008). No measured shift was compared for Zr.", "limits": "There is no silicon channel, gate metal or fixed charge, and the layer was put at the interface by hand. The potentials have no explicit long-range electrostatics. PET-MAD's energies favour large dipoles more than r²SCAN's do, so it probably exaggerates differences between layers. The slab's free faces can set its gap. The melt's height is fixed by an assumed volume for each oxide, which the added thickness mostly repeats.", "note": "This is one small glass. Its step scatters from glass to glass by 0.6 to 1.2 V, depending on the layer, so only the mean of many is a prediction. A state's shares are as the DFT code divides it among the atoms, and another division would give other shares.", "zero_of_the_shifts": "The blank only adds HfO₂ to HfO₂, which should shift nothing, yet its vacuum step lies 0.21 ± 0.05 V from that of the stack with no layer, for an unknown cause. So the zero of these shifts is unsure by about that much, and those from the blank were mostly more negative than the measured ones.", "threshold_shift_of_all_cells_V": {"mean": -0.257, "standard_error": 0.071, "cells": 127, "mean_from_the_stack_with_no_layer": -0.046}, "r2SCAN": {"vacuum_step_hafnia_less_silica_eV": -1.519, "slab_gap_eV": 4.519, "highest_filled_state_shares": {"Si": 0.0, "O": 0.94, "Hf": 0.04, "Zr": 0.0, "La": 0.01}, "lowest_empty_state_shares": {"Si": 0.0, "O": 0.41, "Hf": 0.58, "Zr": 0.0, "La": 0.0}, "threshold_shift_V": 0.337, "largest_force_left_eV_per_angstrom": 0.083, "dopants": {"La": {"effective_coordination_number": 6.68, "oxygen_bond_angstrom": 2.521, "share_of_its_oxygens_on_Si": 0.64, "share_of_its_oxygens_on_Hf": 0.64}, "Zr": {"effective_coordination_number": 5.22, "oxygen_bond_angstrom": 2.062, "share_of_its_oxygens_on_Si": 0.5, "share_of_its_oxygens_on_Hf": 0.6}}, "Si_O_Si_bridges": 40, "oxygens_on_one_Si": 16, "O_O_bonds": 0}, "structure_from_the_learned_potentials": {"cell_angstrom": [10.5, 10.5, 28.0], "elements": "Si Si O O O Si O Si Si O O Si O O Si O O O O O O Si O O Si Si Si Si O O O Si O O O O Si O Si O O O O O Si O O O Si O O Si O Si O O Si O O O Si O Si O O O O O Si O Si O O O O Hf O Hf O Hf O O Hf O Hf Hf O O Hf O O O Hf O Hf O Hf O O O Hf O Hf O Hf Hf O Hf O O O O O O O O O O O O Hf O O O O Hf Hf O O Hf O O O Hf Hf Hf O Hf O O Hf O O O O Zr Zr La O O O O La O O", "tags": "01101100010001111011011010111101100111011111110010010011101000001100010021211111222212222112121221111122111221211121212122121212122221222111221111111111111", "positions_angstrom": [[5.265, 9.789, 6.283], [7.599, 5.719, 9.317], [9.322, 4.658, 14.123], [4.364, 3.748, 6.688], [8.601, 5.097, 10.42], [0.198, 4.754, 13.295], [2.082, 4.79, 7.339], [4.171, 7.804, 8.297], [0.012, 1.104, 7.01], [2.86, 5.264, 11.837], [4.382, 6.175, 8.016], [0.307, 8.926, 6.019], [2.952, 1.602, 7.493], [9.481, 2.517, 10.273], [8.796, 9.14, 11.199], [8.874, 1.982, 15.674], [4.154, 3.767, 13.507], [5.263, 8.869, 7.661], [9.181, 10.206, 14.547], [8.524, 0.199, 10.873], [6.665, 4.502, 8.809], [2.399, 6.419, 12.912], [1.803, 2.945, 9.226], [0.81, 10.486, 6.122], [8.309, 1.786, 11.105], [8.231, 9.89, 6.256], [9.908, 8.788, 14.045], [6.736, 7.05, 11.788], [1.303, 3.928, 14.123], [8.391, 2.172, 12.668], [0.596, 0.721, 8.508], [4.815, 10.298, 13.646], [3.331, 0.433, 13.911], [3.448, 6.298, 5.648], [4.139, 8.991, 5.357], [7.465, 8.508, 11.854], [4.146, 8.229, 11.481], [6.916, 2.4, 10.591], [2.056, 1.378, 8.826], [3.255, 6.331, 14.28], [9.281, 8.347, 9.86], [8.914, 7.639, 14.651], [6.698, 6.72, 10.197], [6.522, 3.948, 14.753], [9.861, 4.096, 10.334], [2.675, 2.47, 12.071], [1.498, 8.148, 5.228], [10.365, 4.466, 8.815], [10.06, 0.781, 15.428], [6.758, 9.815, 5.597], [2.825, 8.132, 7.438], [5.92, 3.341, 9.745], [8.307, 6.558, 8.108], [2.994, 7.885, 5.831], [4.061, 8.136, 9.876], [2.586, 0.477, 10.04], [3.612, 3.813, 11.947], [8.932, 0.849, 6.647], [9.972, 9.024, 12.351], [9.318, 9.075, 5.33], [3.603, 5.219, 6.908], [0.397, 2.699, 6.9], [4.455, 2.186, 7.295], [5.073, 0.924, 6.458], [4.769, 3.84, 10.79], [0.143, 4.277, 11.724], [5.297, 2.321, 8.694], [10.45, 8.149, 7.437], [1.056, 3.74, 8.008], [5.166, 7.206, 12.143], [9.045, 8.014, 8.267], [8.076, 9.159, 7.689], [2.149, 5.763, 22.712], [4.142, 10.092, 16.908], [9.145, 5.763, 22.709], [8.971, 8.626, 17.558], [0.815, 1.223, 14.501], [3.821, 6.079, 18.647], [8.055, 4.936, 16.782], [7.232, 0.717, 18.66], [9.138, 2.954, 22.768], [2.144, 0.512, 22.718], [0.396, 1.804, 22.346], [0.4, 0.551, 20.763], [9.379, 3.465, 17.308], [9.151, 9.642, 21.249], [9.15, 0.514, 22.72], [0.395, 3.277, 20.96], [3.897, 7.053, 22.345], [5.641, 1.816, 18.359], [2.107, 7.191, 18.644], [5.646, 8.203, 22.772], [7.527, 5.862, 18.578], [5.642, 0.512, 22.705], [4.04, 0.61, 18.595], [7.404, 0.546, 20.762], [2.148, 4.39, 21.241], [9.137, 4.567, 19.088], [2.222, 4.666, 19.137], [3.331, 2.78, 15.924], [7.345, 2.246, 14.282], [5.66, 9.841, 19.176], [9.142, 4.388, 21.243], [7.383, 5.799, 20.763], [0.402, 6.196, 18.633], [2.185, 3.5, 17.426], [0.557, 2.253, 17.074], [5.64, 4.392, 21.245], [2.149, 2.955, 22.769], [9.105, 7.169, 19.03], [2.147, 8.205, 22.771], [10.416, 10.346, 16.794], [2.0, 9.959, 18.898], [2.421, 1.938, 18.677], [7.401, 8.523, 20.96], [8.935, 1.911, 18.526], [5.642, 5.761, 22.723], [9.23, 9.898, 19.101], [3.885, 0.544, 20.757], [0.493, 4.745, 17.192], [5.648, 9.634, 21.242], [5.639, 2.953, 22.769], [0.096, 7.579, 17.071], [3.898, 8.519, 20.952], [5.942, 0.96, 13.777], [3.892, 1.803, 22.339], [2.509, 2.37, 14.207], [3.894, 3.267, 20.944], [4.373, 7.564, 17.437], [7.396, 7.052, 22.347], [0.4, 8.523, 20.95], [0.401, 5.8, 20.758], [7.389, 3.273, 20.95], [0.49, 0.804, 18.608], [0.4, 7.056, 22.341], [2.148, 9.641, 21.243], [3.901, 5.796, 20.761], [5.696, 8.702, 16.522], [5.68, 5.164, 19.016], [2.658, 7.881, 12.108], [7.392, 1.806, 22.341], [9.152, 8.203, 22.772], [0.803, 6.286, 13.172], [5.227, 9.09, 14.617], [4.472, 9.726, 12.072], [7.822, 5.887, 14.764], [4.595, 5.04, 15.126], [2.141, 8.603, 16.604], [3.612, 5.025, 16.937], [0.948, 8.817, 14.488], [7.242, 7.51, 17.39], [5.919, 6.499, 15.355], [1.858, 10.451, 12.056], [7.342, 10.015, 17.021], [7.336, 6.021, 12.82]]}, "structure_after_r2SCAN": {"cell_angstrom": [10.5, 10.5, 28.0], "elements": "Si Si O O O Si O Si Si O O Si O O Si O O O O O O Si O O Si Si Si Si O O O Si O O O O Si O Si O O O O O Si O O O Si O O Si O Si O O Si O O O Si O Si O O O O O Si O Si O O O O Hf O Hf O Hf O O Hf O Hf Hf O O Hf O O O Hf O Hf O Hf O O O Hf O Hf O Hf Hf O Hf O O O O O O O O O O O O Hf O O O O Hf Hf O O Hf O O O Hf Hf Hf O Hf O O Hf O O O O Zr Zr La O O O O La O O", "tags": "01101100010001111011011010111101100111011111110010010011101000001100010021211111222212222112121221111122111221211121212122121212122221222111221111111111111", "positions_angstrom": [[5.265, 9.789, 6.283], [7.563, 5.747, 9.287], [9.5, 4.877, 14.329], [4.364, 3.748, 6.688], [8.589, 5.187, 10.389], [0.245, 4.932, 13.28], [2.082, 4.79, 7.339], [4.171, 7.804, 8.297], [0.012, 1.104, 7.01], [2.767, 5.434, 11.607], [4.382, 6.175, 8.016], [0.307, 8.926, 6.019], [2.952, 1.602, 7.493], [9.395, 2.599, 10.215], [8.73, 9.298, 11.069], [9.085, 2.403, 15.362], [4.25, 3.982, 13.219], [5.263, 8.869, 7.661], [9.316, 10.422, 14.564], [8.328, 0.304, 10.659], [6.665, 4.502, 8.809], [2.372, 6.584, 12.715], [1.8, 2.944, 9.222], [0.81, 10.486, 6.122], [8.228, 1.869, 11.048], [8.231, 9.89, 6.256], [10.01, 9.067, 13.853], [6.712, 7.174, 11.64], [1.453, 4.204, 14.05], [8.46, 2.166, 12.614], [0.596, 0.721, 8.508], [4.833, 10.543, 13.562], [3.354, 0.665, 13.897], [3.448, 6.298, 5.648], [4.139, 8.991, 5.357], [7.44, 8.625, 11.754], [4.146, 8.399, 11.433], [6.814, 2.547, 10.7], [2.056, 1.378, 8.826], [3.288, 6.478, 14.021], [9.282, 8.396, 9.841], [9.037, 7.885, 14.32], [6.636, 6.81, 10.066], [6.654, 4.15, 14.562], [9.821, 4.161, 10.328], [2.658, 2.669, 11.964], [1.498, 8.148, 5.228], [10.365, 4.466, 8.815], [10.2, 1.213, 15.105], [6.758, 9.815, 5.597], [2.825, 8.132, 7.438], [5.875, 3.393, 9.707], [8.307, 6.558, 8.108], [2.994, 7.885, 5.831], [4.078, 8.227, 9.843], [2.619, 0.5, 10.028], [3.562, 4.014, 11.728], [8.932, 0.849, 6.647], [9.93, 9.39, 12.195], [9.318, 9.075, 5.33], [3.603, 5.219, 6.908], [0.397, 2.699, 6.9], [4.455, 2.186, 7.295], [5.073, 0.924, 6.458], [4.664, 4.032, 10.555], [0.034, 4.321, 11.774], [5.297, 2.321, 8.694], [10.45, 8.149, 7.437], [1.056, 3.74, 8.008], [5.171, 7.362, 12.084], [9.045, 8.014, 8.267], [8.076, 9.159, 7.689], [2.358, 6.664, 22.31], [4.232, 11.05, 16.612], [9.354, 6.664, 22.307], [9.158, 9.455, 17.199], [0.892, 1.554, 14.087], [4.011, 6.839, 18.271], [8.098, 5.604, 16.512], [7.512, 1.681, 18.291], [9.347, 3.855, 22.366], [2.352, 1.414, 22.316], [0.605, 2.706, 21.944], [0.608, 1.452, 20.361], [9.615, 4.258, 16.677], [9.36, 10.543, 20.847], [9.358, 1.415, 22.318], [0.604, 4.178, 20.558], [4.106, 7.954, 21.942], [5.881, 2.742, 18.001], [2.28, 7.973, 18.209], [5.855, 9.104, 22.37], [7.716, 6.68, 18.201], [5.851, 1.414, 22.303], [4.232, 1.63, 18.246], [7.613, 1.447, 20.36], [2.356, 5.292, 20.839], [9.398, 5.454, 18.656], [2.349, 5.501, 18.75], [3.603, 3.409, 15.684], [7.374, 2.411, 14.196], [5.867, 10.711, 18.703], [9.351, 5.289, 20.841], [7.592, 6.7, 20.36], [0.543, 6.99, 18.219], [2.338, 4.335, 17.038], [0.812, 3.016, 16.64], [5.848, 5.294, 20.843], [2.358, 3.856, 22.367], [9.279, 8.032, 18.657], [2.356, 9.106, 22.368], [10.742, 11.043, 16.523], [2.22, 10.832, 18.58], [2.575, 2.84, 18.377], [7.61, 9.424, 20.558], [9.174, 2.825, 18.069], [5.851, 6.662, 22.321], [9.387, 10.793, 18.718], [4.093, 1.445, 20.355], [0.678, 5.563, 16.729], [5.856, 10.535, 20.839], [5.848, 3.854, 22.367], [0.238, 8.372, 16.687], [4.107, 9.42, 20.55], [5.923, 1.232, 13.578], [4.1, 2.705, 21.936], [2.696, 2.674, 14.056], [4.103, 4.168, 20.542], [4.588, 8.401, 17.246], [7.605, 7.953, 21.944], [0.608, 9.424, 20.548], [0.61, 6.701, 20.355], [7.598, 4.174, 20.548], [0.718, 1.665, 18.238], [0.608, 7.958, 21.938], [2.357, 10.542, 20.841], [4.11, 6.697, 20.359], [5.84, 9.735, 16.59], [5.883, 5.968, 18.68], [2.638, 8.059, 11.98], [7.601, 2.708, 21.938], [9.361, 9.104, 22.37], [0.776, 6.466, 13.001], [5.287, 9.475, 14.668], [4.484, 9.879, 12.057], [7.849, 6.242, 14.499], [4.723, 5.274, 14.831], [2.37, 9.386, 16.31], [3.816, 5.727, 16.631], [1.086, 9.184, 14.126], [7.396, 8.37, 17.036], [6.02, 6.706, 15.018], [1.788, 10.631, 12.062], [7.558, 10.989, 16.65], [7.392, 6.088, 12.562]]}, "run_times": ["melt and quench of 2 cells with the learned potential PET-MAD, 64 runs (155 atoms): 3,767 to 5,596 s each on 4 vCPUs (AMD EPYC, Intel Xeon).", "r²SCAN relaxation, 128 runs (155 atoms): 109 to 782 s each on 16 vCPUs (AMD EPYC, Intel Xeon).", "HSE06 single point, 3 runs (155 atoms): 532 to 714 s each on 16 vCPUs (AMD EPYC, Intel Xeon)."]}